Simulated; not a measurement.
{"formula": "GdCuOTe", "space_group": "P4/nmm", "property": "band gap", "method": {"name": "HSE06, without phonons or spin–orbit coupling, but for the values that name the coupling", "program": "dft", "known_error": "In our tests on 80 compounds of Cu or Ag, HSE06 missed the measured gap by 0.35 eV on average, and was usually too narrow."}, "notes": ["HSE06's band edges were sought on its k-mesh, at points where the ground state's bands lie at or near their edges, and where its own levels pointed to a narrower gap. So a place that symmetry doesn't fix is usually taken from those bands, and is only rough.", "That is with the moments along c, and is only an estimate, since a magnet's band edges may be other states in the two methods.", "Coordinates of k are in the reciprocal axes of the conventional cell.", "The remaining notes are on the crystal's structure and ground state.", "r²SCAN can choose the wrong magnetic order, or give one to a crystal that really has none."], "values": {"band_gap_eV": 2.12, "gap_type": "indirect", "valence_top_at": "Γ", "conduction_bottom_at": "near k = (0.4, 0.4, 0)", "least_direct_gap_eV": 2.58, "least_direct_gap_at": "Γ", "band_gap_with_spin_orbit_eV": 1.9}, "structure": {"origin_choice": 2, "cell": {"a": 4.021, "c": 9.378}, "sites": [["Gd", "2c", 0.25, 0.25, 0.3818], ["Cu", "2a", 0.75, 0.25, 0], ["O", "2b", 0.75, 0.25, 0.5], ["Te", "2c", 0.25, 0.25, 0.8167]], "relaxed_in": "r²SCAN", "starting_structure": "a calculated one from the Open Quantum Materials Database"}, "ground_state": {"method": "r²SCAN", "program": "dft", "energy_above_hull_meV_per_atom": 33, "band_gap_eV": 1.52, "band_gap_with_spin_orbit_eV": 1.3, "magnetic_order": "antiferromagnetic"}, "notes_on_the_results": {"notes": ["The gap with spin–orbit coupling is HSE06's, less the 0.22 eV that the coupling takes from the gap in r²SCAN on this structure."]}, "run_times": {"this_property": ["HSE06 single point with band energies (8 atoms, 75 k-points, bands at 6 k-points, spin-polarised): 19 s on 16 vCPUs (AMD EPYC)."]}}